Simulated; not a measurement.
{"formula": "Ti3Ir2Zn2", "space_group": "Cmmm", "property": "plasma frequency and Fermi velocity", "method": {"name": "r²SCAN", "program": "The DFT code and BoltzTraP2 26.3.1", "known_error": "In our tests on 28 metals, its plasma frequencies missed the measured ones by 13% in the median and were mostly too high, most of all in the magnets Fe and FeSn, at 1.7 and 2.6 times the measured."}, "notes": ["The sums over the Fermi surface are at 300 K, without spin–orbit coupling. The plasma frequency is Drude's, unscreened. All electrons are taken to have one mean free path λ, which isn't calculated. Correlations that make electrons heavier are left out.", "These are the figures of the magnetic order that is given, and can change much with that order.", "The remaining notes are on the crystal's structure and ground state.", "r²SCAN can give a metal moments that are too large, or that the real one lacks, and can choose the wrong order."], "caution": "Some of these results are doubtful; see the notes after them.", "structure": {"cell": {"a": 3.845, "b": 18.792, "c": 2.881}, "sites": [["Ti", "2a", 0, 0, 0], ["Ti", "4i", 0, 0.1438, 0], ["Ir", "4j", 0, 0.4247, 0.5], ["Zn", "4j", 0, 0.286, 0.5]], "relaxed_in": "r²SCAN", "starting_structure": "a calculated one from the Alexandria database"}, "values": {"plasma_frequency_eV": 4.02, "rms_fermi_velocity_1e5_m_per_s": 3.73, "resistivity_times_mean_free_path_1e-16_ohm_m2": 12.6, "lowest_plasma_frequency_eV": 2.75, "highest_plasma_frequency_eV": 4.57, "resistivity_times_mean_free_path_along_best_axis_1e-16_ohm_m2": 9.08, "resistivity_times_mean_free_path_along_worst_axis_1e-16_ohm_m2": 32.9}, "ground_state": {"method": "r²SCAN", "program": "dft", "energy_above_hull_meV_per_atom": 96, "magnetic_order": "antiferromagnetic"}, "notes_on_the_results": {"notes": ["The plasma frequency is 4.57 eV along c, 4.47 along a and 2.75 along b, with a root mean square of 4.02. On their own k-mesh, these sums have 0.66 states per eV and atom at the Fermi level.", "The resistivity times λ is 9.08 × 10⁻¹⁶ Ω m² along c, 10.3 along a and 32.9 along b, with a harmonic mean of 12.6.", "A check of the slopes at some points suggests that the interpolation makes the plasma frequency about 4% too low."]}, "run_times": {"this_property": ["r²SCAN single point with band energies, 51 runs (14 atoms, 480 k-points, spin-polarised): from 42 s to 2.2 min (both of those: bands at 551 k-points) on 16 vCPUs, summing to 74 min.", "BoltzTraP2, band interpolation and Boltzmann transport, 4 runs (14 atoms): from 4 s (22 bands, 96 irreducible k-points) to 18 s (24 bands, 1,952 irreducible k-points) on 4 vCPUs (AMD EPYC), summing to 38 s.", "BoltzTraP2, band interpolation and Boltzmann transport, 2 runs (14 atoms, 24 bands): 70 s (5,400 irreducible k-points) and 16 min (15,424 irreducible k-points) on 32 vCPUs.", "Together these used 29 vCPU-hours."]}}